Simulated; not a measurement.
{"formula": "Li8Ta2O9", "space_group": "P-1", "property": "point defect", "of": {"defect": "Cl on O's site", "site": ["O", "2i", 0.4231, 0.3627, 0.0569]}, "method": {"name": "HSE06 supercell at one k-point, with the atoms held where r²SCAN left them after a search in PBEsol, and corrected for its size", "program": "VASP 6.6.1, with our DFT code for the band gap and the permittivities, and pydefect 0.10.1 for the correction", "known_error": "Twenty donors' levels were 0.13 eV from measured ones on average, but the eight deeper than 0.1 eV were 0.3 off and the worst 1.2."}, "notes": ["Only the nearest neighbours are listed, so longer bonds may be left out.", "In such a compound of Ta, HSE06's gap may be too wide as well as too narrow, and the levels' depths err with it.", "The remaining notes are on the crystal's structure and ground state.", "In a wide-gap oxide of Ti, V, Nb, Ta, Mo or W, the gap in r²SCAN is typically 0 to 15% below the measured edge of absorption, by our tests."], "caution": "Some of these results are doubtful; see the notes after them.", "structure": {"cell": {"a": 5.846, "b": 8.753, "c": 15.172, "alpha": 87.21, "beta": 79.21, "gamma": 70.63}, "sites": [["Li", "2i", 0.0259, 0.1259, 0.0415], ["Li", "2i", 0.0695, 0.6217, 0.4637], ["Li", "2i", 0.0909, 0.878, 0.7354], ["Li", "2i", 0.0976, 0.4095, 0.1404], ["Li", "2i", 0.1726, 0.6242, 0.237], ["Li", "2i", 0.1753, 0.8704, 0.5369], ["Li", "2i", 0.2061, 0.3729, 0.9603], ["Li", "2i", 0.242, 0.9095, 0.3479], ["Li", "2i", 0.287, 0.6269, 0.0493], ["Li", "2i", 0.2897, 0.3757, 0.764], ["Li", "2i", 0.3292, 0.1295, 0.4459], ["Li", "2i", 0.3716, 0.8388, 0.1587], ["Li", "2i", 0.4188, 0.379, 0.5219], ["Li", "2i", 0.4405, 0.877, 0.9794], ["Li", "2i", 0.4481, 0.1237, 0.2623], ["Li", "2i", 0.4727, 0.6602, 0.6468], ["Ta", "2i", 0.0077, 0.375, 0.3487], ["Ta", "2i", 0.1403, 0.1231, 0.8558], ["Ta", "2i", 0.2427, 0.129, 0.6391], ["Ta", "2i", 0.391, 0.6254, 0.8543], ["O", "2i", 0.0223, 0.355, 0.857], ["O", "2i", 0.0361, 0.1384, 0.5549], ["O", "2i", 0.0408, 0.874, 0.2524], ["O", "2i", 0.1021, 0.3766, 0.6591], ["O", "2i", 0.1005, 0.6351, 0.9401], ["O", "2i", 0.1304, 0.1434, 0.3433], ["O", "2i", 0.1459, 0.8889, 0.0632], ["O", "2i", 0.194, 0.6238, 0.7496], ["O", "2i", 0.205, 0.3852, 0.4359], ["O", "2i", 0.2641, 0.8733, 0.8414], ["O", "2i", 0.277, 0.6128, 0.5605], ["O", "2i", 0.3088, 0.3724, 0.247], ["O", "2i", 0.3413, 0.1117, 0.9426], ["O", "2i", 0.3591, 0.8968, 0.6425], ["O", "2i", 0.4217, 0.1255, 0.7501], ["O", "2i", 0.4231, 0.3627, 0.0569], ["O", "2i", 0.4753, 0.8556, 0.441], ["O", "2i", 0.4886, 0.6056, 0.1559]], "relaxed_in": "r²SCAN", "starting_structure": "a guess, made by putting other elements into another crystal's structure, and relaxing or resizing it with learned potentials"}, "values": {"host_band_gap_eV": 5.57, "stable_charges": [1, 0], "further_charges_may_be_stable": true, "transition_levels": [{"charges": "+1/0", "above_valence_band_eV": null, "below_conduction_band_eV": null}]}, "ground_state": {"method": "r²SCAN", "program": "our DFT code", "energy_above_hull_meV_per_atom": 0, "magnetic_order": "none"}, "notes_on_the_results": {"notes": ["Charges from +1 to −1 were calculated, in a supercell of 152 atoms whose images lie 8.8 Å apart. There, at one mean-value k-point, away from Γ, VASP relaxed twelve defect structures with PBEsol, and then, with r²SCAN, the best at each charge that the defect held. A relaxation stops, often at its first step in the second functional, once it is predicted to gain under 4 meV more in the first or 8 meV in the second, and that gain is counted. One that runs out of steps may have up to 50 meV left. The size correction (after Kumagai and Oba) uses a static permittivity of 15.5 to 18.0 by axis. Of three sites it is on the one that is lowest at a charge of +1, by 0.53 and 1.33 eV in PBEsol. Its other charges were started only there, and on another site its levels may differ. Of the 18 sites that O has, only three were calculated.", "VASP then ran HSE06 on two of the defect's structures and on the perfect cell, with the atoms held. Those are the states that were stable in r²SCAN or might become so, and the hybrid hasn't tested any other charge. The valence-band top is the perfect cell's highest level, moved by r²SCAN's step from its k-point to the true top, and the gap of 5.6 eV is HSE06's by our DFT code. These values leave out spin–orbit coupling, which narrows the ground state's gap by 0.03 eV.", "As the Fermi level rises through the gap, the defect's charge goes from +1 to 0. (+1/0) isn't settled: at a charge of 0, the study in r²SCAN, with self-interaction taken out, traps its electron, and the hybrid binds it less than that study does, and by under 0.6 eV if at all, on a structure from that study. It isn't known whether the defect can turn negative.", "Counting from the valence-band top, the study from r²SCAN's energies, in the same gap, has (+1/0) at 4.53 eV. That study's energy at a charge of 0 isn't plain r²SCAN's, whose self-interaction tends to spread a carrier. The trapped electron's energy is taken from its orbital, as calculated in the same structure without that carrier.", "At a charge of +1, it has 5 Li at 2.22 to 2.45 Å and 1 Ta at 2.49 Å, where O had 1 Ta at 1.91 Å and 5 Li at 2.01 to 2.19 Å, and lies 0.3 Å off the site.", "With self-interaction taken out, the study in r²SCAN traps an electron 1.03 eV from the conduction-band bottom, at a charge of 0. Methods can differ by half an eV or more on such a carrier, even on one structure.", "At a charge of −1 the extra electrons spread widely from each of the search's usual starting structures that settled in PBEsol, whose conduction band lies too low. So four distorted starting structures were relaxed again at a k-point where that band lies 0.15 eV higher. None gave a settled structure with those electrons localised in the gap. A DX centre isn't ruled out.", "These further numbers aren't settled. A state at a charge of 0 isn't counted, since a carrier is bound less than in r²SCAN with its self-interaction taken out. If it is counted, then by HSE06's own states, at +1 and 0, (+1/0) lies 0.52 eV below the conduction-band bottom.", "No starting structure put a second electron into the first one's distortion, so a state with two may lie lower than any here, which would deepen its level or add one."]}, "run_times": {"this_property": ["Our DFT code, r²SCAN single point (76 atoms, 16 k-points): 16 s on 16 vCPUs (AMD EPYC).", "Our DFT code, HSE06 single point with band energies (76 atoms, 12 k-points, bands at 6 k-points): 6.6 min on 32 vCPUs (AMD EPYC).", "Our DFT code, r²SCAN single point with band energies (76 atoms, 30 k-points, bands at 4 k-points): 20 s on 16 vCPUs (AMD EPYC).", "Our DFT code, r²SCAN DFPT Γ-point phonons, permittivity and Born charges with their ground state (76 atoms, 16 k-points, further k-points of its own for the field's response): 7.3 min on 16 vCPUs (AMD EPYC).", "pydefect, finite-size charge corrections, 16 runs: 3 to 11 s each on 4 vCPUs (AMD EPYC), summing to 63 s.", "Its runs, timed or not, include those on the perfect crystal, and the semilocal search for the defect's structures."]}}